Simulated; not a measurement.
{"formula": "HfAu9", "space_group": "C2/m", "property": "Mössbauer parameters", "of": {"nucleus": "197Au"}, "method": {"name": "r²SCAN", "program": "dft", "known_error": "Those of linear gold(I) were 11 to 38% too small, and those of square-planar gold(III) up to 1.9 mm/s off, most of all where the measured one is near zero."}, "notes": ["Spin–orbit coupling is left out, which can move the gradients at and beside Hf and Au. In our tests it moved some heavy elements' by next to nothing, and Bi's in Bi₂Se₃ by over half.", "Where the asymmetry is near 1, the signs and Vzz's axis say little."], "caution": "Some of these results are doubtful; see the notes after them.", "values": {"sites": {"Au1": {"isomer_shift_mm_per_s": null, "quadrupole_splitting_mm_per_s": -0.23, "Vzz_1e21_V_per_m2": -2.14, "asymmetry": 0.35, "Vzz_axis": "at 49° to its shortest bond (to Au)"}, "Au2": {"isomer_shift_mm_per_s": null, "quadrupole_splitting_mm_per_s": 0.6, "Vzz_1e21_V_per_m2": 5.64, "asymmetry": 0.24, "Vzz_axis": "along c"}, "Au3": {"isomer_shift_mm_per_s": null, "quadrupole_splitting_mm_per_s": 0.24, "Vzz_1e21_V_per_m2": 2.24, "asymmetry": 0.03, "Vzz_axis": "at 52° to its shortest bond (to Au)"}, "Au4": {"isomer_shift_mm_per_s": null, "quadrupole_splitting_mm_per_s": -0.72, "Vzz_1e21_V_per_m2": -6.51, "asymmetry": 0.52, "Vzz_axis": "along c"}, "Au5": {"isomer_shift_mm_per_s": null, "quadrupole_splitting_mm_per_s": -0.56, "Vzz_1e21_V_per_m2": -4.66, "asymmetry": 0.89, "Vzz_axis": "at 47° to its shortest bond (to Au)"}}}, "structure": {"cell": {"a": 9.262, "b": 4.101, "c": 9.349, "beta": 91.54}, "sites": [["Hf", "2a", 0, 0, 0], ["Au", "2d", 0, 0.5, 0.5], ["Au", "4i", 0.0993, 0, 0.2978], ["Au", "4i", 0.2025, 0, 0.5991], ["Au", "4i", 0.2985, 0, 0.9032], ["Au", "4i", 0.4066, 0, 0.1987]], "relaxed_in": "r²SCAN", "starting_structure": "a calculated one from the Materials Project"}, "ground_state": {"method": "r²SCAN", "program": "dft", "energy_above_hull_meV_per_atom": 19, "magnetic_order": "none"}, "notes_on_the_results": {"notes": ["The parameters are for atoms at rest. Velocities are for the γ ray of 77.3 keV. The splitting has the sign of eQVzz, for the ground level's tabulated quadrupole moment Q of +547 mb (Stone, IAEA, INDC(NDS)-0833, 2021). A site's number counts its element's sites in the structure's order.", "At Au1 the isomer shift comes out as −0.75 mm/s.", "At Au1, a coarser mesh of k-points changes the quadrupole splitting by 0.02 mm/s.", "At Au2 the isomer shift comes out as +0.30 mm/s.", "At Au3 the isomer shift comes out as −0.81 mm/s.", "At Au4 the isomer shift comes out as +2.05 mm/s.", "At Au5 the isomer shift comes out as +1.05 mm/s.", "By Löwdin's projections in the DFT code, Au2's d orbitals hold 9.73 electrons, and dxy + dx²−y² − (dxz + dyz)/2 − dz² is +0.04, with z along the axis of Vzz; Au4's d orbitals hold 9.64 electrons, and dxy + dx²−y² − (dxz + dyz)/2 − dz² is −0.05, with z along the axis of Vzz; Au5's d orbitals hold 9.68 electrons, and dxy + dx²−y² − (dxz + dyz)/2 − dz² is −0.04, with z along the axis of Vzz. These counts move charge from anions to cations, so they compare only between sites with like neighbours, and to about 0.03 electron. A positive imbalance makes Vzz more positive, but uneven p orbitals, which aren't counted, often outweigh it.", "The isomer shift is against a source in Pt, from the density at the nucleus by a straight line that is fitted to the measured shifts of 12 sites. It misses those by nearly a fifth of their range, so the shift isn't given as a value."]}, "run_times": {"this_property": ["r²SCAN single point with electric field gradients (10 atoms, 2,430 k-points): 2.1 min on 16 vCPUs (Intel Xeon).", "r²SCAN single point with electric field gradients on a coarser k-mesh as a check (10 atoms, 1,176 k-points): 67 s on 16 vCPUs (Intel Xeon).", "r²SCAN single point (10 atoms, 576 k-points): 23 s on 16 vCPUs (AMD EPYC).", "Together these used 58 vCPU-minutes."]}}